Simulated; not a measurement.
{"formula": "NH4MgPO4·6H2O", "space_group": "Pmn2_1", "property": "band gap", "method": {"name": "HSE06, without phonons or spin–orbit coupling, but for the values that name the coupling", "program": "dft", "known_error": "In our tests on crystals of molecules or rare-gas atoms, HSE06's gap was 2 to 4.6 eV narrower than our G₀W₀'s and 3.8 narrower than one measured band gap, though 0.3 above one edge of absorption."}, "notes": ["HSE06's band edges were sought on its k-mesh, at points where the ground state's bands lie at or near their edges, and where its own levels pointed to a narrower gap. So a place that symmetry doesn't fix is usually taken from those bands, and is only rough.", "Coordinates of k are in the reciprocal axes of the conventional cell."], "values": {"band_gap_eV": 6.72, "gap_type": "indirect", "valence_top_at": "near k = (0.27, 0.5, 0.04)", "conduction_bottom_at": "Γ", "least_direct_gap_eV": 6.76, "least_direct_gap_at": "Γ", "band_gap_with_spin_orbit_eV": 6.72}, "structure": {"cell": {"a": 6.902, "b": 6.049, "c": 11.128}, "sites": [["N", "2a", 0, 0.1217, 0.0003], ["H", "2a", 0, 0.1449, 0.0915], ["H", "2a", 0, 0.2709, 0.9529], ["H", "2a", 0, 0.678, 0.3959], ["H", "2a", 0, 0.7769, 0.5278], ["H", "4b", 0.1205, 0.0275, 0.9803], ["H", "4b", 0.1169, 0.5084, 0.2412], ["H", "4b", 0.1808, 0.877, 0.7166], ["H", "4b", 0.1798, 0.6673, 0.9331], ["H", "4b", 0.202, 0.2953, 0.5544], ["H", "4b", 0.2512, 0.1245, 0.7298], ["Mg", "2a", 0, 0.1289, 0.3613], ["P", "2a", 0, 0.499, 0.733], ["O", "2a", 0, 0.4469, 0.2819], ["O", "2a", 0, 0.5198, 0.8714], ["O", "2a", 0, 0.7314, 0.6752], ["O", "2a", 0, 0.8163, 0.4412], ["O", "4b", 0.1839, 0.3755, 0.6918], ["O", "4b", 0.2062, 0.0304, 0.2411], ["O", "4b", 0.2224, 0.235, 0.4718]], "relaxed_in": "r²SCAN+rVV10", "starting_structure": "a measured one from the Crystallography Open Database"}, "ground_state": {"method": "r²SCAN+rVV10", "program": "dft", "energy_above_hull_meV_per_atom": 0, "band_gap_eV": 5.4, "magnetic_order": "none"}, "notes_on_the_results": {"notes": ["Spin–orbit coupling doesn't change the gap in r²SCAN on this structure, and so is taken not to change HSE06's."]}, "run_times": {"this_property": ["HSE06 single point with band energies (58 atoms, 18 k-points, bands at 7 k-points): 32 s on 16 vCPUs (AMD EPYC).", "r²SCAN single point (58 atoms, 24 k-points): 25 s on 4 vCPUs (AMD EPYC).", "r²SCAN single point (58 atoms, 90 k-points): 10 s on 16 vCPUs (AMD EPYC).", "r²SCAN single point with band energies, 2 runs (58 atoms, 24 k-points): 16 s (bands at 58 k-points) and 23 s (bands at 14 k-points) on 16 vCPUs (AMD EPYC).", "r²SCAN+SOC single point with band energies (58 atoms, 24 k-points, with a search for the band edges over many further k-points): 2.0 min on 16 vCPUs (AMD EPYC).", "Together these used 56 vCPU-minutes.", "Of these, the runs added for a study of the band edges with spin–orbit coupling (methods run: r²SCAN, r²SCAN+SOC) used 47 vCPU-minutes.", "A calculation may also rest on runs that weren't added for it."]}}